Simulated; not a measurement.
{"formula": "V2Co3Rh3", "space_group": "Pmmm", "property": "magnetic moments under pressure", "method": {"name": "r²SCAN, from cells of slightly less and more volume with the shape and atoms relaxed, at 0 K", "program": "dft", "known_error": "In our tests of r²SCAN on three strongly magnetic metals, the net moment's fall with pressure was within 12% of the measured one in two of them, but three times too small in YFe₂, and in 29 crystals whose d ln m/d ln V was 1 or more, another meta-GGA found no magnetic order in half, and typically differed by a factor of two in the rest."}, "notes": ["The remaining notes are on the crystal's structure and ground state.", "r²SCAN puts the magnetic metals Cr, Fe and Co too low in energy beside many of their compounds, so one that has been made can seem unstable, most of all where that element is among its competing phases.", "r²SCAN can give a metal moments that are too large, or that the real one lacks, and can choose the wrong order."], "structure": {"cell": {"a": 3.598, "b": 3.683, "c": 7.537}, "sites": [["V", "2q", 0, 0, 0.2453], ["Co", "1b", 0.5, 0, 0], ["Co", "1e", 0, 0.5, 0], ["Co", "1g", 0, 0.5, 0.5], ["Rh", "1d", 0.5, 0, 0.5], ["Rh", "2t", 0.5, 0.5, 0.2415]], "relaxed_in": "r²SCAN", "starting_structure": "a calculated one from the Alexandria database"}, "values": {"log_moment_slope_with_log_volume": 1.97, "hydrostatic_bulk_modulus_GPa": 215}, "ground_state": {"method": "r²SCAN", "program": "dft", "energy_above_hull_meV_per_atom": 38, "magnetic_order": "ferrimagnetic"}, "notes_on_the_results": {"notes": ["With 2% less and more volume (steps of 0.02 in ln V), and the shape and atoms relaxed, in the same magnetic order, the pressure changes by +4.51 and −4.08 GPa, which is a bulk modulus of 215 GPa. Each 1% of volume changes a by 0.28%, b by 0.29% and c by 0.43%.", "The integral of the spin density's size, which is 1.15 μB per atom, changes by −3.94% when squeezed and by +3.96% when stretched, so d ln m/d ln V is 1.97. The net moment changes by −0.010 and +0.010 μB per formula unit."]}, "run_times": {"this_property": ["r²SCAN relaxation in a fixed cell, 8 runs (8 atoms, 900 k-points, spin-polarised): from 23 s (3 steps) to 98 s (4 steps) on 16 vCPUs, summing to 8.1 min."]}}